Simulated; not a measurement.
{"material": "amorphous Y₀.₆Ti₀.₄O₁.₇ on 4H-SiC", "family": "amorphous insulators on GaN and silicon carbide", "design": {"channel": "4H-SiC", "host": "Y", "guest": "Ti", "share": 0.4, "nitrogen": 0}, "what": "one cell of amorphous Y₀.₆Ti₀.₄O₁.₇", "formula": "Ti15Y22O63", "method": "Quenched from the melt with the learned potential PET-MAD, which also gave the vibrations, and relaxed with its cell in r²SCAN (our DFT code). The gap with vibrations is from one snapshot, so its difference from the gap at rest is noisy. A gap is at Γ. It passes over one filled level for every 20 anions, and up to as many empty ones that are spread over fewer than ten atoms. The optical permittivity is from r²SCAN in VASP.", "check_against_measurements": {"summary": "Barriers for holes were compared with 18 photoemission values from three groups, mostly of simple oxides on GaN. A change of insulator within one group's values was 0.63 eV off, against 1.03 eV for predicting no change, but among the metal oxides alone it was hardly better than predicting no change. Barriers for electrons failed the same check (1.6 eV off, no better than no change), and oxynitrides, the interface's own dipole and the other properties are unchecked.", "properties": {"barrier for holes": {"bar": "missed, with an error in a change of 0.63 eV, where 0.5 was allowed and predicting no change gives 1.03", "least_change_taken_as_resolved": "0.65 eV"}}, "failed": {"barrier for electrons": "an error in a change of 1.63 eV, against a bar of 0.50 and 1.60 for predicting no change"}}, "known_limit": "Against 12 measured cases on GaN and SiC, ten of this method's conduction edges were within about 0.8 eV, as often high as low. MgO's was about 3 eV too low, and that of an oxide of Al and Ti 1.5 eV too high. So a change in the barrier for electrons between insulators was no better than predicting none.", "caveats": ["By our own rule, a cell is partly crystallised if its cations' strongest Bragg peak is over half a perfect crystal's. Glassy ones have 0.15 to 0.4 of it, and some lie between.", "The hybrid's gaps of these glasses can miss those of real films by about 2 eV either way. Silica's is 9.9 eV against a measured 8.9 (Afanas'ev and Stesmans, 2000), and MgO's barriers on GaN are 2.3 eV for holes and 0.1 for electrons, against a measured 1.2 and 2.8 (Supardan and colleagues, 2019)."], "quench_ps": 13.8, "partly_crystallised": true, "density_g_cm3": 4.528, "optical_permittivity_zz": 4.225, "gap_ev": {"r2scan": 3.734, "hse06": 4.952, "dielectric_dependent_pbe0": 5.524, "dielectric_dependent_pbe0_with_vibrations": 5.119}, "cations": {"Ti": {"anions_around": 5.133, "median_bond_angstrom": 1.887}, "Y": {"anions_around": 7.045, "median_bond_angstrom": 2.327}}, "largest_force_left_ev_angstrom": 0.331, "structure_from_learned_potential": {"lattice_angstrom": [[11.185, 0.0, 0.0], [0.0, 11.185, 0.0], [0.0, 0.0, 11.185]], "sites_fractional": [["O", 0.1041, 0.7499, 0.3907], ["Ti", 0.1115, 0.6561, 0.26], ["Y", 0.9237, 0.6901, 0.0556], ["Ti", 0.5101, 0.0034, 0.8564], ["O", 0.4437, 0.3761, 0.8763], ["O", 0.4833, 0.1095, 0.9841], ["O", 0.7618, 0.6771, 0.845], ["Ti", 0.3327, 0.6849, 0.5356], ["Ti", 0.9271, 0.9892, 0.6428], ["Y", 0.6507, 0.3625, 0.8242], ["O", 0.2491, 0.8194, 0.6054], ["O", 0.8357, 0.288, 0.4965], ["Ti", 0.4756, 0.4691, 0.0125], ["Y", 0.305, 0.7646, 0.9811], ["O", 0.2536, 0.9681, 0.9986], ["O", 0.3788, 0.31, 0.4253], ["O", 0.4715, 0.6126, 0.9383], ["O", 0.2853, 0.2005, 0.1991], ["Y", 0.4223, 0.9325, 0.597], ["O", 0.8137, 0.5335, 0.4678], ["Y", 0.6433, 0.7782, 0.9876], ["Ti", 0.4543, 0.8525, 0.2643], ["O", 0.0609, 0.0102, 0.311], ["O", 0.023, 0.2153, 0.1736], ["O", 0.5819, 0.1925, 0.5284], ["Y", 0.4078, 0.5798, 0.29], ["O", 0.9403, 0.6232, 0.6451], ["Y", 0.7008, 0.2425, 0.3438], ["O", 0.604, 0.4066, 0.4218], ["Y", 0.8416, 0.0406, 0.9241], ["O", 0.0371, 0.0865, 0.5747], ["O", 0.2768, 0.4625, 0.0498], ["Y", 0.9876, 0.1828, 0.4049], ["O", 0.7808, 0.003, 0.5498], ["O", 0.9993, 0.5937, 0.8853], ["O", 0.824, 0.1028, 0.3344], ["O", 0.1579, 0.8261, 0.8572], ["Ti", 0.1242, 0.9812, 0.8983], ["O", 0.3492, 0.3447, 0.6558], ["O", 0.6371, 0.4342, 0.9999], ["O", 0.6616, 0.9717, 0.9281], ["Y", 0.1776, 0.3563, 0.2012], ["Y", 0.3256, 0.2249, 0.8133], ["O", 0.3094, 0.0384, 0.4879], ["O", 0.8959, 0.2525, 0.9368], ["O", 0.8413, 0.8609, 0.0424], ["Ti", 0.6007, 0.0651, 0.0978], ["O", 0.0235, 0.0154, 0.028], ["O", 0.5958, 0.9729, 0.6893], ["Ti", 0.8813, 0.4226, 0.5678], ["O", 0.2237, 0.5825, 0.6176], ["O", 0.8321, 0.1267, 0.7283], ["Y", 0.8871, 0.9809, 0.2019], ["O", 0.604, 0.1856, 0.7793], ["O", 0.7414, 0.6453, 0.0927], ["O", 0.12, 0.3142, 0.3804], ["O", 0.8254, 0.4236, 0.7334], ["O", 0.9539, 0.6274, 0.2539], ["O", 0.1584, 0.3657, 0.8462], ["Ti", 0.1535, 0.4906, 0.9446], ["O", 0.5788, 0.9088, 0.1535], ["O", 0.3406, 0.9606, 0.2491], ["O", 0.5688, 0.4526, 0.6619], ["O", 0.99, 0.8506, 0.5766], ["O", 0.4954, 0.4571, 0.1769], ["Y", 0.006, 0.2545, 0.7678], ["Y", 0.1488, 0.9297, 0.469], ["Y", 0.907, 0.7086, 0.448], ["Y", 0.614, 0.5973, 0.5129], ["O", 0.1318, 0.7135, 0.1087], ["Ti", 0.4984, 0.345, 0.5309], ["Y", 0.1797, 0.0503, 0.1573], ["O", 0.8049, 0.3514, 0.2037], ["Ti", 0.6733, 0.1086, 0.6538], ["O", 0.5902, 0.6421, 0.3278], ["Ti", 0.7073, 0.897, 0.4438], ["O", 0.1467, 0.1285, 0.8199], ["O", 0.9689, 0.9521, 0.7969], ["Ti", 0.9203, 0.3076, 0.0917], ["O", 0.0306, 0.4331, 0.0696], ["O", 0.8182, 0.85, 0.3344], ["Y", 0.3938, 0.5272, 0.7472], ["O", 0.2384, 0.6061, 0.8584], ["O", 0.4062, 0.5331, 0.4876], ["O", 0.761, 0.1061, 0.0966], ["O", 0.4654, 0.8538, 0.8969], ["O", 0.2108, 0.5301, 0.3085], ["O", 0.0345, 0.3756, 0.6047], ["Y", 0.3988, 0.1347, 0.3436], ["O", 0.3691, 0.7602, 0.3938], ["O", 0.46, 0.7073, 0.6317], ["O", 0.5468, 0.9279, 0.41], ["Y", 0.6856, 0.5133, 0.2078], ["Y", 0.1108, 0.7145, 0.7136], ["Ti", 0.8701, 0.583, 0.7847], ["O", 0.5631, 0.1495, 0.2346], ["O", 0.7231, 0.7637, 0.5289], ["O", 0.405, 0.7356, 0.1595], ["O", 0.3853, 0.0506, 0.7527], ["Y", 0.2218, 0.41, 0.5099]]}, "structure_after_r2scan": {"lattice_angstrom": [[10.81, 0.491, -0.088], [0.491, 11.316, 0.236], [-0.088, 0.236, 11.066]], "sites_fractional": [["O", 0.0565, 0.7659, 0.3501], ["Ti", 0.0887, 0.649, 0.2467], ["Y", 0.9017, 0.6452, 0.0305], ["Ti", 0.5164, 0.0157, 0.8453], ["O", 0.508, 0.3942, 0.8998], ["O", 0.4842, 0.1131, 0.984], ["O", 0.7715, 0.6641, 0.845], ["Ti", 0.3168, 0.6747, 0.5347], ["Ti", 0.9346, 0.0291, 0.6459], ["Y", 0.6981, 0.3231, 0.8079], ["O", 0.2078, 0.8044, 0.5809], ["O", 0.8459, 0.2577, 0.4934], ["Ti", 0.5891, 0.4996, 0.0087], ["Y", 0.3287, 0.7734, 0.9745], ["O", 0.2775, 0.9569, 0.01], ["O", 0.3637, 0.315, 0.4297], ["O", 0.5052, 0.6297, 0.9269], ["O", 0.2251, 0.1961, 0.2764], ["Y", 0.3568, 0.9124, 0.6664], ["O", 0.8138, 0.5218, 0.4629], ["Y", 0.6439, 0.7801, 0.966], ["Ti", 0.4526, 0.8343, 0.2664], ["O", 0.0617, 0.0003, 0.2641], ["O", 0.0093, 0.2306, 0.1599], ["O", 0.5721, 0.1954, 0.5104], ["Y", 0.4057, 0.5582, 0.2773], ["O", 0.9548, 0.654, 0.6315], ["Y", 0.6895, 0.2359, 0.336], ["O", 0.6004, 0.4141, 0.4099], ["Y", 0.8634, 0.0216, 0.9097], ["O", 0.0281, 0.0236, 0.5131], ["O", 0.2606, 0.4617, 0.0955], ["Y", 0.9936, 0.1634, 0.3646], ["O", 0.7661, 0.0028, 0.5501], ["O", 0.0108, 0.59, 0.8615], ["O", 0.8268, 0.0959, 0.3125], ["O", 0.2127, 0.8701, 0.809], ["Ti", 0.1775, 0.0194, 0.8808], ["O", 0.3675, 0.3546, 0.6658], ["O", 0.7418, 0.4196, 0.9701], ["O", 0.672, 0.962, 0.8906], ["Y", 0.1388, 0.367, 0.2191], ["Y", 0.3678, 0.2498, 0.8538], ["O", 0.3014, 0.0198, 0.5085], ["O", 0.8818, 0.2346, 0.9308], ["O", 0.8442, 0.8307, 0.0386], ["Ti", 0.5888, 0.0542, 0.1099], ["O", 0.044, 0.0029, 0.9944], ["O", 0.5511, 0.9788, 0.6672], ["Ti", 0.9185, 0.3847, 0.5278], ["O", 0.2201, 0.5795, 0.6317], ["O", 0.796, 0.1325, 0.726], ["Y", 0.8839, 0.9452, 0.2027], ["O", 0.564, 0.1801, 0.7688], ["O", 0.7067, 0.6178, 0.0841], ["O", 0.0366, 0.3654, 0.4022], ["O", 0.851, 0.426, 0.7176], ["O", 0.9304, 0.6032, 0.247], ["O", 0.2105, 0.4018, 0.8583], ["Ti", 0.1683, 0.5137, 0.9646], ["O", 0.5641, 0.8942, 0.1411], ["O", 0.3324, 0.9591, 0.2607], ["O", 0.583, 0.4419, 0.6586], ["O", 0.9449, 0.8967, 0.7353], ["O", 0.5447, 0.4671, 0.1614], ["Y", 0.043, 0.2842, 0.8185], ["Y", 0.1834, 0.91, 0.4065], ["Y", 0.8949, 0.694, 0.4465], ["Y", 0.6072, 0.5928, 0.5274], ["O", 0.1056, 0.6723, 0.0846], ["Ti", 0.4918, 0.3565, 0.5302], ["Y", 0.179, 0.0763, 0.1307], ["O", 0.7935, 0.3498, 0.2097], ["Ti", 0.647, 0.0998, 0.6397], ["O", 0.5715, 0.6573, 0.3362], ["Ti", 0.6877, 0.8886, 0.4667], ["O", 0.1909, 0.1815, 0.9377], ["O", 0.0425, 0.0995, 0.7599], ["Ti", 0.8875, 0.3234, 0.0706], ["O", 0.0067, 0.4361, 0.0451], ["O", 0.7939, 0.8455, 0.3477], ["Y", 0.404, 0.5261, 0.7686], ["O", 0.2497, 0.6292, 0.8766], ["O", 0.405, 0.5278, 0.4871], ["O", 0.7501, 0.0698, 0.0826], ["O", 0.4692, 0.8633, 0.8671], ["O", 0.1944, 0.5322, 0.3253], ["O", 0.0602, 0.3488, 0.6309], ["Y", 0.3946, 0.1195, 0.3786], ["O", 0.3336, 0.7481, 0.3823], ["O", 0.4435, 0.6987, 0.6382], ["O", 0.5343, 0.9163, 0.3993], ["Y", 0.7188, 0.5286, 0.2626], ["Y", 0.1058, 0.7322, 0.7358], ["Ti", 0.879, 0.5803, 0.7558], ["O", 0.5481, 0.1407, 0.2406], ["O", 0.7162, 0.748, 0.5481], ["O", 0.3942, 0.7252, 0.1602], ["O", 0.3387, 0.0682, 0.7861], ["Y", 0.213, 0.4147, 0.5288]]}, "run_times": ["r²SCAN and HSE06 on the channel's crystal in our DFT code (8 atoms): 8 s on 16 vCPUs (Intel Xeon).", "melt, quench and vibrations of the glass with PET-MAD, 6 runs (100 atoms): 2,021 to 2,573 s each on 4 vCPUs (AMD EPYC).", "r²SCAN relaxation of the glass in our DFT code, 6 runs (100 atoms): 117 to 569 s each on 16 vCPUs (AMD EPYC, Intel Xeon).", "levels of the glass in our DFT code, once with HSE06 and twice with dielectric-dependent PBE0, 6 runs (100 atoms): 233 to 410 s each on 16 vCPUs (AMD EPYC, Intel Xeon).", "melt and quench of the insulator on the channel with PET-MAD, 10 runs (269 atoms): 490 to 1,411 s each on 16 vCPUs (AMD EPYC, Intel Xeon).", "r²SCAN relaxation of the stack in our DFT code, 10 runs (365 atoms): 255 to 1,136 s each on 16 vCPUs (Intel Xeon)."]}